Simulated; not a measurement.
{"formula": "CsAgCdCl4", "space_group": "P2_1/m", "property": "Bader charges", "method": {"name": "r²SCAN+rVV10, with Bader's analysis of the density", "program": "our DFT code", "known_error": "In our tests on over 100 crystals, our DFT code's and VASP's mean charges of an element differed by 0.01 e in the median, and by about 0.3 e at most, in perchlorates, where our DFT code's match a calculation with all the electrons."}, "notes": ["Sites are numbered by element in the order of the structure's list, and are given only where an element's atoms differ by 0.05 e or more.", "A Bader charge is not an oxidation state: in a salt it's usually smaller, and in an alloy it also counts how the atoms share the space.", "Our own script averages the atoms' charges, and gives any maximum of the density on a bond between two like atoms of a non-metal or metalloid to those atoms.", "The remaining notes are on the crystal's structure and ground state.", "r²SCAN+rVV10 puts Cu's and Ag's filled d levels too high, so such a compound's gap is typically 1 to 2 eV too narrow, and can close."], "structure": {"cell": {"a": 6.381, "b": 7.131, "c": 9.326, "beta": 106.02}, "sites": [["Cs", "2e", 0.2457, 0.25, 0.0583], ["Ag", "2e", 0.1447, 0.25, 0.5124], ["Cd", "2e", 0.7721, 0.25, 0.6649], ["Cl", "2e", 0.4952, 0.25, 0.4272], ["Cl", "2e", 0.6683, 0.25, 0.8993], ["Cl", "4f", 0.0619, -0.0025, 0.7079]], "relaxed_in": "r²SCAN+rVV10", "starting_structure": "a calculated one from the Alexandria database"}, "values": {"mean_charges_e": {"Cs": 0.88, "Ag": 0.59, "Cd": 1.14, "Cl": -0.65}, "charges_of_unlike_sites_e": {"Cl1": -0.62, "Cl2": -0.71, "Cl3": -0.64}, "mean_basin_volumes_Å3": {"Cs": 38.0, "Ag": 20.8, "Cd": 18.3, "Cl": 31.7}}, "ground_state": {"method": "r²SCAN+rVV10", "program": "our DFT code", "energy_above_hull_meV_per_atom": 82, "magnetic_order": "none"}, "run_times": {"this_property": ["Our DFT code, r²SCAN+rVV10 single point with Bader charges (14 atoms, 90 k-points): 12 s on 16 vCPUs (Intel Xeon)."]}}